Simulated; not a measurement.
{"formula": "Rh4Si3As", "space_group": "Pm", "property": "electric field gradients and quadrupole couplings", "method": {"name": "r²SCAN", "program": "dft", "known_error": "In our tests on 74 crystals, 83 quadrupole couplings of various elements lay typically 10% from the measured ones, and within 25% four times in five, though small ones can be far off."}, "notes": ["The gradients are for atoms at rest. Vzz is the tensor's principal value of largest size. A coupling is the size of eQVzz/h, for the isotope's tabulated quadrupole moment Q (Stone, IAEA, INDC(NDS)-0833, 2021). A site's number counts its element's sites in the structure's order."], "caution": "Some of these results are doubtful; see the notes after them.", "structure": {"cell": {"a": 5.501, "b": 3.333, "c": 6.219, "beta": 90.12}, "sites": [["Rh", "1a", 0, 0, 0], ["Rh", "1a", 0.4958, 0, 0.9009], ["Rh", "1b", 0.5001, 0.5, 0.4899], ["Rh", "1b", 1.002, 0.5, 0.3968], ["Si", "1a", 0.1943, 0, 0.6205], ["Si", "1a", 0.6804, 0, 0.2623], ["Si", "1b", 0.3186, 0.5, 0.1284], ["As", "1b", 0.821, 0.5, 0.7649]], "relaxed_in": "r²SCAN", "starting_structure": "a calculated one from the Open Quantum Materials Database"}, "values": {"sites": {"Rh1": {"Vzz_1e21_V_per_m2": 7.34, "asymmetry": 0.54}, "Rh2": {"Vzz_1e21_V_per_m2": 6.14, "asymmetry": 0.81}, "Rh3": {"Vzz_1e21_V_per_m2": 5.49, "asymmetry": 0.64}, "Rh4": {"Vzz_1e21_V_per_m2": 4.85, "asymmetry": 0.73}, "Si1": {"Vzz_1e21_V_per_m2": -3.79, "asymmetry": 0.43}, "Si2": {"Vzz_1e21_V_per_m2": -3.4, "asymmetry": 0.05}, "Si3": {"Vzz_1e21_V_per_m2": -3.08, "asymmetry": 0.09}, "As": {"Vzz_1e21_V_per_m2": -9.74, "asymmetry": 0.12, "Vzz_axis": "at 44° to its shortest bond (to Rh)", "isotope": "75As", "quadrupole_coupling_size_MHz": 73.2, "highest_NQR_line_MHz": 36.7}}}, "ground_state": {"method": "r²SCAN", "program": "dft", "energy_above_hull_meV_per_atom": 22, "magnetic_order": "none"}, "notes_on_the_results": {"notes": ["By Löwdin's projections, As's p orbital along the axis of Vzz holds 1.20 electrons, and the two across it 1.09 each on average. These counts move charge from anions to cations, so they compare only between sites with like neighbours, and to about 0.03 electron. In our tests an imbalance of under 0.2 electron followed the gradient poorly.", "At Rh1, Rh2, Rh3, Rh4, Si1, Si2 and Si3, a coarser mesh of k-points may change the gradient by up to a quarter, or by 0.04 × 10²¹ V/m² where it is small.", "Where the asymmetry is near 1, Vzz's sign and axis say little."]}, "run_times": {"this_property": ["r²SCAN single point with electric field gradients, 2 runs (8 atoms): 28 s (1,560 k-points) and 50 s (3,520 k-points) on 16 vCPUs (AMD EPYC).", "r²SCAN single point (8 atoms, 770 k-points): 20 s on 16 vCPUs (AMD EPYC).", "Together these used 26 vCPU-minutes."]}}